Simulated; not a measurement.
{"material": "amorphous Ge₁₀Se₉₀", "family": "infrared chalcogenide glasses", "design": {"base": "Se", "second": "Ge", "second_percent": 10, "third": null, "third_percent": 0, "fourth": null, "fourth_percent": 0}, "nominal_atomic_percent": {"Ge": 10.0, "Se": 90.0}, "method": "One cell of this glass, which learned potentials quenched from the melt and DFT then relaxed. One cell's values scatter about the glass's. The melts were cooled under a load, which was chosen to bring six trial glasses near their measured densities. So fast a quench leaves more disorder than a real glass has, and the composition may really crystallise or unmix. VASP then calculated the cells in r²SCAN+rVV10 at one k-point, without spin. A cell counts as relaxed if no force is over 0.15 eV/Å. A learned potential proposes how the ions follow a strain or a field, and directions in which it slides are pinned. That can leave one cell's modulus a fifth too high. The moduli are Voigt's averages, an upper bound. Neighbours are counted within 0.4 Å of the sum of their covalent radii but not across four-membered rings, and their means are over the atoms. The mean bond length averages each kind of bond's median. The formation energy is from the elements' crystals and molecules, whose runs had their own cutoff and k-meshes, with no correction. The electrons' responses are plain r²SCAN's. The spectrum is of independent electrons on a finer mesh, with the empty bands raised by HSE06's shift. Tauc's line is fitted where α is 100,000 to 400,000 per cm. The index is at 1550 nm, from that spectrum alone. The index leaves out the defects' absorption, below the Tauc gap or under 0.25 eV in r²SCAN. A nearly gapless cell's index can be a fifth from the others'.", "check_against_measurements": {"summary": "Against measurements on chalcogenide films and glasses, this method's mean error, and its root-mean-square error in a change, were: density 3% low and 4% (32 cases, and 1 with no value); Young's modulus 14% low and 20% (32 cases); index 7% high and 11% (18 cases); dielectric constant κ 4% high and 24% (8 cases, and 2 with no value); Tauc gap 22% low and 29% (27 cases). Over amorphous materials of all sorts, they were 1% high and 2% for 50 bond lengths, and 1% high and 13% for 53 coordination numbers. Between like materials the Tauc gap did no better than predicting no change. There were too few cases to judge dielectric constant κ. No formation energy or thermal conductivity was compared.", "properties": {"density": {"bar": "met", "least_change_taken_as_resolved": "10%"}, "Young's modulus": {"bar": "missed, with an error in a change of 20%, against a bar of 13% and 44% for predicting no change", "least_change_taken_as_resolved": "22%"}, "refractive index": {"bar": "missed, with an error in a change of 11%, against a bar of 3.5% and 22% for predicting no change", "least_change_taken_as_resolved": "13%"}, "mean bond length": {"bar": "missed, with an error in a change of 2.7% among films, against a bar of 2% and 22% for predicting no change", "least_change_taken_as_resolved": "4%"}, "mean coordination number": {"bar": "missed, with an error in a change of 13% (15% among films), against a bar of 10% and 69% for predicting no change", "least_change_taken_as_resolved": "17%"}}, "failed": {"Tauc gap, between like materials": "an error in a change of 29%, against a bar of 9% and 24% for predicting no change"}}, "atoms_in_the_cell": {"Ge": 10, "Se": 90}, "density_g_per_cm3": 4.224, "youngs_modulus_gpa": 13.534, "mean_coordination": 2.2, "mean_bond_length_angstrom": 2.372, "formation_energy_ev_per_atom": -0.004, "bulk_modulus_gpa": 9.691, "shear_modulus_gpa": 5.34, "failures": [], "structure_from_the_learned_potential": {"cubic_cell_side_angstrom": 14.532, "positions_angstrom": {"Ge": [[7.234, 6.905, 1.502], [10.94, 13.401, 11.162], [10.0, 5.955, 14.152], [6.243, 4.937, 6.519], [3.885, 8.292, 9.799], [6.534, 5.884, 9.415], [8.034, 12.952, 12.889], [11.051, 7.023, 7.507], [0.351, 5.15, 14.108], [3.72, 7.11, 1.505]], "Se": [[13.016, 13.676, 7.086], [1.935, 10.221, 0.808], [13.499, 10.959, 11.971], [7.31, 14.523, 11.269], [2.14, 5.651, 2.561], [0.136, 6.387, 1.606], [14.005, 2.984, 6.137], [6.38, 11.981, 3.642], [14.146, 9.619, 0.73], [12.964, 11.34, 14.283], [5.501, 3.928, 8.535], [12.862, 1.271, 9.528], [4.91, 11.652, 14.124], [11.682, 7.607, 3.955], [14.362, 2.85, 2.369], [3.259, 8.107, 6.165], [5.303, 6.952, 11.144], [6.024, 1.036, 5.225], [5.702, 2.842, 2.015], [4.687, 8.742, 2.988], [3.308, 13.733, 4.732], [9.587, 12.673, 6.196], [2.602, 7.064, 8.191], [8.321, 3.158, 13.321], [8.003, 1.781, 6.277], [7.875, 8.724, 0.107], [9.042, 5.416, 1.743], [10.58, 0.857, 9.894], [12.299, 3.959, 2.656], [6.609, 7.579, 3.698], [11.329, 12.432, 2.747], [5.398, 5.758, 0.536], [3.429, 0.504, 0.546], [1.422, 0.862, 7.78], [4.497, 5.03, 4.837], [8.182, 10.843, 11.822], [11.991, 7.289, 14.38], [6.849, 7.094, 7.378], [6.823, 12.713, 0.387], [13.41, 7.835, 9.679], [6.604, 10.664, 5.593], [8.341, 7.169, 12.895], [3.68, 0.811, 8.142], [12.186, 4.381, 5.829], [10.253, 13.589, 13.42], [0.75, 13.274, 6.785], [10.353, 1.269, 1.456], [0.433, 12.73, 2.565], [14.461, 4.453, 10.24], [10.57, 3.875, 13.168], [5.292, 1.963, 14.466], [5.321, 9.901, 8.798], [13.556, 2.622, 11.35], [3.787, 0.186, 10.457], [6.547, 0.798, 2.986], [8.625, 5.254, 10.361], [13.862, 11.394, 4.269], [7.769, 3.134, 11.041], [13.172, 8.102, 7.348], [11.315, 4.725, 8.034], [2.189, 3.835, 9.906], [10.855, 2.366, 3.536], [9.859, 10.752, 3.478], [10.391, 8.75, 2.369], [1.683, 10.675, 9.335], [2.88, 8.395, 14.205], [0.063, 2.801, 0.041], [2.174, 10.108, 5.873], [11.031, 10.842, 6.608], [2.466, 5.536, 13.047], [2.886, 3.424, 12.118], [4.131, 12.131, 3.157], [0.482, 9.398, 4.303], [13.339, 13.166, 11.142], [13.219, 6.143, 12.699], [1.324, 4.358, 6.753], [5.541, 13.212, 10.302], [8.222, 3.994, 5.56], [11.613, 9.232, 10.329], [3.446, 13.453, 13.445], [12.294, 11.794, 8.359], [9.646, 11.637, 10.139], [1.491, 0.056, 3.491], [3.706, 11.607, 8.443], [9.871, 7.149, 5.432], [7.509, 12.17, 7.143], [9.429, 13.878, 2.288], [9.774, 8.043, 9.22], [3.099, 3.302, 5.532], [2.506, 9.6, 11.244]]}}, "structure_relaxed_by_dft": {"cubic_cell_side_angstrom": 14.549, "positions_angstrom": {"Ge": [[7.256, 6.928, 1.528], [11.026, 13.375, 11.182], [9.983, 5.884, 14.178], [6.268, 5.012, 6.493], [3.84, 8.236, 9.836], [6.55, 5.868, 9.432], [8.111, 12.957, 12.912], [11.145, 6.979, 7.428], [0.331, 5.169, 14.08], [3.726, 7.162, 1.525]], "Se": [[12.957, 13.706, 7.183], [1.901, 10.262, 0.971], [13.505, 10.995, 12.098], [7.381, 14.491, 11.248], [2.134, 5.678, 2.528], [0.132, 6.421, 1.565], [14.16, 2.969, 6.07], [6.404, 12.002, 3.667], [14.134, 9.607, 0.781], [12.933, 11.342, 14.401], [5.508, 3.943, 8.472], [12.925, 1.224, 9.55], [4.989, 11.646, 14.235], [11.783, 7.749, 3.945], [14.388, 2.888, 2.319], [3.329, 8.194, 6.139], [5.282, 6.892, 11.165], [5.942, 1.046, 5.165], [5.717, 2.789, 1.963], [4.717, 8.787, 3.003], [3.245, 13.698, 4.747], [9.595, 12.703, 6.235], [2.618, 7.094, 8.118], [8.261, 3.094, 13.389], [7.909, 1.806, 6.22], [7.94, 8.699, 0.092], [9.048, 5.411, 1.783], [10.634, 0.789, 9.858], [12.334, 4.024, 2.627], [6.65, 7.633, 3.719], [11.288, 12.551, 2.832], [5.404, 5.791, 0.57], [3.295, 0.513, 0.445], [1.489, 0.917, 7.82], [4.537, 5.108, 4.81], [8.267, 10.835, 11.89], [11.961, 7.224, 14.375], [6.933, 7.133, 7.443], [6.931, 12.737, 0.412], [13.577, 7.859, 9.521], [6.598, 10.693, 5.637], [8.324, 7.092, 12.919], [3.75, 0.744, 8.184], [12.304, 4.343, 5.798], [10.326, 13.638, 13.438], [0.672, 13.408, 6.772], [10.188, 1.347, 1.467], [0.347, 12.753, 2.579], [14.475, 4.493, 10.1], [10.521, 3.761, 13.247], [5.135, 1.989, 14.425], [5.223, 9.901, 8.858], [13.446, 2.79, 11.293], [3.885, 0.226, 10.521], [6.471, 0.717, 2.927], [8.623, 5.182, 10.39], [13.806, 11.452, 4.333], [7.679, 3.106, 11.098], [13.224, 8.137, 7.194], [11.436, 4.7, 8.011], [2.189, 3.838, 9.889], [10.868, 2.448, 3.499], [9.823, 10.823, 3.487], [10.462, 8.858, 2.367], [1.589, 10.51, 9.287], [2.935, 8.542, 14.288], [0.011, 2.811, 14.537], [2.185, 10.176, 5.899], [11.038, 10.866, 6.585], [2.464, 5.566, 13.065], [2.841, 3.452, 12.123], [4.16, 12.195, 3.133], [0.447, 9.481, 4.373], [13.441, 13.18, 11.22], [13.21, 6.165, 12.657], [1.397, 4.401, 6.747], [5.553, 13.145, 10.434], [8.207, 4.007, 5.496], [11.721, 9.104, 10.266], [3.551, 13.393, 13.444], [12.316, 11.74, 8.382], [9.722, 11.597, 10.18], [1.469, 0.034, 3.484], [3.584, 11.635, 8.686], [10.001, 6.993, 5.325], [7.506, 12.205, 7.183], [9.353, 14.019, 2.494], [9.873, 7.952, 9.192], [3.204, 3.35, 5.589], [2.288, 9.422, 11.233]]}}, "run_times": ["melt and quench on a learned NEP in LAMMPS, and an anneal on PET-MAD-S 1.6, 6 runs (100 atoms): 751 to 1,161 s each on 4 vCPUs (AMD EPYC, Intel Xeon).", "r²SCAN+rVV10 relaxation in VASP, 6 runs (100 atoms): 483 to 1,649 s each on 16 vCPUs (AMD EPYC).", "r²SCAN response to a field in VASP, 3 runs (100 atoms): 2,395 to 3,074 s each on 16 vCPUs (AMD EPYC).", "r²SCAN+rVV10 force constants in VASP, 3 runs (100 atoms): 571 to 719 s each on 16 vCPUs (AMD EPYC, Intel Xeon).", "r²SCAN+rVV10 elastic constants in VASP, 6 runs (100 atoms): 859 to 1,559 s each on 16 vCPUs (AMD EPYC, Intel Xeon).", "HSE06 levels in VASP, 4 runs (100 atoms): 207 to 353 s each on 16 vCPUs (AMD EPYC, Intel Xeon).", "r²SCAN optical spectrum in VASP, 4 runs (100 atoms): 537 to 723 s each on 16 vCPUs (AMD EPYC).", "r²SCAN response to a field in VASP, with no result: 138 s on 16 vCPUs (AMD EPYC)."]}